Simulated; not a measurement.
{"formula": "Ba2NpS4", "space_group": "Pbam", "property": "electric field gradients and quadrupole couplings", "method": {"name": "r²SCAN+rVV10", "program": "dft", "known_error": "In our tests on 74 crystals, none a known magnet or with a U, 83 quadrupole couplings lay typically 10% from the measured ones, but small ones can be far off, and in four salts with nearly degenerate d orbitals Fe's Mössbauer splittings were mostly 1.6 to 3 times too large."}, "notes": ["The gradients are for atoms at rest. Vzz is the tensor's principal value of largest size. A coupling is the size of eQVzz/h, for the isotope's tabulated quadrupole moment Q (Stone, IAEA, INDC(NDS)-0833, 2021). A site's number counts its element's sites in the structure's order.", "Spin–orbit coupling is left out, which can move the gradients at and beside Np. In our tests it moved some heavy elements' by next to nothing, and Bi's in Bi₂Se₃ by over half.", "The gradients are those of the magnetic state, whose order, uneven filling of the orbitals or slight distortion can give a site a gradient or an asymmetry that the structure's symmetry forbids. Where it makes a site's atoms differ, the largest is given. An NQR line leaves out the hyperfine field of that order, which would split it.", "The remaining notes are on the crystal's structure and ground state.", "A partly filled 5f shell has several states in r²SCAN, and a calculation can end in one that is up to 0.1 eV per atom above the lowest, with another gap and another ranking of the magnetic orders.", "The ground state's moments on neptunium are the spins alone, without the orbital moments that spin–orbit coupling brings. The real moments on neptunium, and their order, may be quite different, or they may vanish.", "r²SCAN puts the filled 5f levels of neptunium too high and the empty ones too low, so the real gap may be much wider than r²SCAN's.", "r²SCAN+rVV10 can choose the wrong magnetic order, or give one to a crystal that really has none."], "caution": "Some of these results are doubtful; see the notes after them.", "values": {"sites": {"Ba": {"Vzz_1e21_V_per_m2": -8.18, "asymmetry": 0.41, "isotope": "137Ba", "quadrupole_coupling_size_MHz": 46.7, "highest_NQR_line_MHz": 24.0}, "Np": {"Vzz_1e21_V_per_m2": null}, "S1": {"Vzz_1e21_V_per_m2": -0.7, "asymmetry": 0.8, "Vzz_axis": "at 65° to its shortest bond (to Np)", "isotope": "33S", "quadrupole_coupling_size_MHz": 1.18, "highest_NQR_line_MHz": 0.649}, "S2": {"Vzz_1e21_V_per_m2": -0.59, "asymmetry": 0.04, "Vzz_axis": "at 34° to its shortest bond (to Np)", "isotope": "33S", "quadrupole_coupling_size_MHz": 0.993, "highest_NQR_line_MHz": 0.496}}}, "structure": {"cell": {"a": 7.741, "b": 12.333, "c": 4.29}, "sites": [["Ba", "4g", 0.0775, 0.3202, 0], ["Np", "2b", 0, 0, 0.5], ["S", "4g", 0.2158, 0.0496, 0], ["S", "4h", 0.136, 0.8038, 0.5]], "relaxed_in": "r²SCAN+rVV10", "starting_structure": "a calculated one from the Alexandria database"}, "ground_state": {"method": "r²SCAN+rVV10", "program": "dft", "energy_above_hull_meV_per_atom": 26, "magnetic_order": "ferromagnetic", "kind_of_order_is_decided_in_this_method": false}, "notes_on_the_results": {"notes": ["In 10²¹ V/m², Vzz comes out as −26.0 (asymmetry 0.85) at Np. That isn't given as a value, since the f shell may be partly filled, and this calculation can't be relied on for which of its orbitals are filled.", "By Löwdin's projections, S1's p orbital along the axis of Vzz holds 1.59 electrons, and the two across it 1.55 each on average; S2's p orbital along the axis of Vzz holds 1.55 electrons, and the two across it 1.56 each on average. These counts move charge from anions to cations, so they compare only between sites with like neighbours, and to about 0.03 electron. In our tests an imbalance of under 0.2 electron followed the gradient poorly.", "Where the asymmetry is near 1, Vzz's sign and axis say little.", "The remaining notes are on the crystal's structure and ground state.", "The magnetic order is undecided, since the lowest states are too close to rank with confidence.", "The gap depends on the order: in r²SCAN+rVV10 and on the same k-points, another state, with opposed spins and no net moment, has a gap that is 0.10 eV wider."]}, "run_times": {"this_property": ["r²SCAN+rVV10 single point with electric field gradients (14 atoms, 120 k-points, spin-polarised): 1.8 min on 16 vCPUs (Intel Xeon).", "r²SCAN+rVV10 single point (14 atoms, 120 k-points, spin-polarised): 95 s on 16 vCPUs (Intel Xeon).", "Together these used 55 vCPU-minutes."]}}